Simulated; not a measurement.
{"formula": "C14H14BrNO4", "space_group": "P2_1", "property": "effective masses", "method": {"name": "r²SCAN+rVV10 without spin–orbit coupling or phonons, as the bare bands' conductivity masses, averaged over each edge's carriers at 300 K", "program": "The DFT code and BoltzTraP2 26.3.1"}, "notes": ["A carrier's mass is the harmonic mean over directions.", "The distance to the next band is the least at one k-point, among the states within 0.1 eV of the edge.", "A density-of-states mass gives the effective density of states at 300 K, and can lie under the conductivity mass where a band isn't parabolic.", "Values are capped at 50 mₑ. A heavier mass is only rough, and the interpolation's noise can make it far too light.", "Coordinates of k are in the reciprocal axes of the conventional cell.", "The remaining notes are on the crystal's structure and ground state.", "In a crystal of molecules, the gap in r²SCAN+rVV10 was typically 35 to 45% narrower than by G₀W₀ in our tests."], "values": {"electron_mass_mₑ": 26, "electron_masses_by_direction_mₑ": {"along b": 9.6, "along a": "over 50", "normal to the ab plane": "over 50"}, "electron_density_of_states_mass_mₑ": 12, "effective_density_of_conduction_states_at_300_K_per_cm3": 1.1e+21, "conduction_bottom_at": "Γ", "distance_to_the_next_conduction_band_eV": 0.0, "hole_mass_mₑ": "over 50", "hole_masses_by_direction_mₑ": {"along b": 42, "along a": "over 50", "normal to the ab plane": "over 50"}, "hole_density_of_states_mass_mₑ": 22, "effective_density_of_valence_states_at_300_K_per_cm3": 2.6e+21, "valence_top_at": "near k = (0, 0.31, 0.5)", "distance_to_the_next_valence_band_eV": 0.0}, "structure": {"cell": {"a": 10.104, "b": 5.307, "c": 12.851, "beta": 101.88}, "sites": [["C", "2a", 0.026, 0, 0.3711], ["C", "2a", 0.0308, 0.666, 0.2374], ["C", "2a", 0.1036, 0.773, 0.3447], ["C", "2a", 0.1167, 0.1077, 0.7655], ["C", "2a", 0.1218, 0.4567, 0.6339], ["C", "2a", 0.1535, 0.9605, 0.1542], ["C", "2a", 0.1598, 0.1037, 0.0642], ["C", "2a", 0.1921, 0.3414, 0.7406], ["C", "2a", 0.2518, 0.828, 0.3437], ["C", "2a", 0.265, 0.942, 0.2386], ["C", "2a", 0.2788, 0.2237, 0.0557], ["C", "2a", 0.3382, 0.5936, 0.3713], ["C", "2a", 0.3857, 0.0585, 0.2281], ["C", "2a", 0.3915, 0.1958, 0.1377], ["H", "2a", 0.0851, 0.4986, 0.2182], ["H", "2a", 0.0698, 0.1224, 0.0021], ["H", "2a", 0.0953, 0.6291, 0.4042], ["H", "2a", 0.1207, 0.9602, 0.707], ["H", "2a", 0.1299, 0.3237, 0.5702], ["H", "2a", 0.1623, 0.0316, 0.8437], ["H", "2a", 0.1692, 0.6331, 0.6181], ["H", "2a", 0.1964, 0.4814, 0.8035], ["H", "2a", 0.2963, 0.2947, 0.7371], ["H", "2a", 0.2841, 0.3378, -0.0132], ["H", "2a", 0.2889, 0.9688, 0.4048], ["H", "2a", 0.2929, 0.4223, 0.333], ["H", "2a", 0.4397, 0.6161, 0.3554], ["H", "2a", 0.4732, 0.0495, 0.2931], ["O", "2a", 0.032, 0.8517, 0.1559], ["O", "2a", 0.0809, 0.2025, 0.3948], ["O", "2a", 0.3654, 0.7161, 0.5506], ["O", "2a", 0.3821, 0.3203, 0.517], ["N", "2a", 0.363, 0.5399, 0.4891], ["Br", "2a", 0.4447, 0.8598, 0.8731]], "relaxed_in": "r²SCAN+rVV10", "starting_structure": "a measured one from the Crystallography Open Database"}, "ground_state": {"method": "r²SCAN+rVV10", "program": "dft", "energy_above_hull_meV_per_atom": 328, "magnetic_order": "none"}, "notes_on_the_results": {"notes": ["Electrons, whose edge lies at Γ: 9.61 mₑ along b, 86 along a and 16000 normal to the ab plane, with a harmonic mean of 25.9. Their density-of-states mass, with all bands and valleys, is 12.1 mₑ. At the edge's own wavevector, the next band lies 0.06 eV higher. Among the states within 0.1 eV of the edge, that vertical distance falls to zero.", "The valence band comes within 0.02 eV of its top at Γ too.", "Holes, whose edge lies at a point near k = (0, 0.31, 0.5): 41.7 mₑ along b, 51 along a and 1800 normal to the ab plane, with a harmonic mean of 68. Their band comes within 0.02 eV of that edge at Γ, where the gap counts as direct. Their density-of-states mass, with all bands and valleys, is 21.9 mₑ. At the edge's own wavevector, the next band lies 0.03 eV lower. Among the states within 0.1 eV of the edge, that vertical distance falls to zero.", "The remaining notes are on the crystal's structure and ground state.", "Its volume ends 8% smaller than in the measured structure from which it began. The calculation leaves out thermal and zero-point expansion."], "on_the_method": {"known_error": "We have no test on crystals of molecules or on bands as narrow as its electrons' and holes', whose masses depend strongly on the functional, and whose real carriers often hop as small polarons."}}, "run_times": {"this_property": ["r²SCAN+rVV10 single point with band energies, 5 runs (68 atoms, 18 k-points): from 9 s (bands at 2 k-points) to 6.3 min (bands at 320 k-points) on 16 vCPUs, summing to 10 min.", "BoltzTraP2, band interpolation and Boltzmann transport (68 atoms, 4 bands, 28 irreducible k-points): 2 s on 4 vCPUs (AMD EPYC).", "Together these used 2.8 vCPU-hours."]}}